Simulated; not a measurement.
{"formula": "Co2Fe3Nb(PO4)6", "space_group": "R3", "property": "orbital make-up of the electronic states", "method": {"name": "r²SCAN+U (U = 2.3 eV on Co and 2.5 eV on Fe), with Löwdin's projections of the states", "program": "our DFT code", "known_error": "In our tests on eleven compounds of Cr to Ni, VASP's U, which acts on other orbitals than our DFT code's, gave the d states 1 to 9 points more of the valence edge, in one made the lowest empty state another band's, and moved the d states' centre up by up to 0.4 eV and the anion's p down by up to 0.6 in the five where those were compared, while another choice of orbitals often changes a share by 10 to 60% of itself."}, "notes": ["Our DFT code projects the states on free atoms' orbitals, made orthogonal by Löwdin's method, and our own script averages over energy, so counts and shares are approximate.", "A shell's centre is the mean energy of the middle 80% of its filled states, over all its element's atoms, and its marks are the means around their 10% and 90% points. Its count includes its share of the bonds, so a formally empty shell has one too.", "What a shell has below the lowest energy that is counted, as in the 2s bands of N, O and F, is left out, so its count can be short.", "Energies are from the valence-band top, and states are counted down to −12 eV. A shell may have gaps between its marks, so its centre is a mean and needn't be a level. Weight in a distant band can pull a mark far out, and the centre too.", "The U lowers the filled states of the shell that it acts on and raises the empty ones, so these figures depend on its size.", "The shares of the highest filled and the lowest empty state are means over any states that are degenerate with them. Those within 0.3 eV can differ, since a flatter band nearby can outweigh that state.", "The rest of the states lies in shells that aren't named, such as most elements' outer s, or in no orbital, as between the atoms. Most metals' empty p shells aren't projected on, so their neighbours' counts and shares take in part of that weight.", "The remaining notes are on the crystal's structure and ground state.", "In our tests on oxides, the gap in r²SCAN with a U missed measured ones by 0.5 eV on average, and was about as often too wide as too narrow.", "r²SCAN+U can choose the wrong magnetic order, or give one to a crystal that really has none."], "caution": "The crystal's structure or ground state is in some doubt; see the notes after the results.", "structure": {"cell": {"a": 8.597, "c": 20.653}, "sites": [["Co", "3a", 0, 0, -0.0009], ["Co", "3a", 0, 0, 0.4961], ["Fe", "3a", 0, 0, 0.1412], ["Fe", "3a", 0, 0, 0.3515], ["Fe", "3a", 0, 0, 0.639], ["Nb", "3a", 0, 0, 0.8518], ["P", "9b", 0.0043, 0.7095, 0.2457], ["P", "9b", 0.0341, 0.3669, 0.4093], ["O", "9b", 0.001, 0.803, 0.3072], ["O", "9b", 0.0109, 0.1944, 0.8035], ["O", "9b", 0.0104, 0.8307, 0.9185], ["O", "9b", 0.0207, 0.185, 0.4216], ["O", "9b", 0.1395, 0.4658, 0.3503], ["O", "9b", 0.144, 0.6794, 0.8517], ["O", "9b", 0.1667, 0.4861, 0.7378], ["O", "9b", 0.1693, 0.6864, 0.2374]], "relaxed_in": "r²SCAN+U (U = 2.3 eV on Co and 2.5 eV on Fe)", "starting_structure": "a calculated one from the Alexandria database"}, "values": {"filled_shells": {"Co 3d": {"electrons_per_atom": 7.1, "centre_eV": -2.56, "lower_mark_eV": -5.2, "upper_mark_eV": -0.5}, "Fe 3d": {"electrons_per_atom": 5.6, "centre_eV": -5.66, "lower_mark_eV": -7.7, "upper_mark_eV": -1.8}, "Nb 4d": {"electrons_per_atom": 2.5, "centre_eV": -5.1, "lower_mark_eV": -8.6, "upper_mark_eV": -1.8}, "P 3p": {"electrons_per_atom": 1.0, "centre_eV": -5.3, "lower_mark_eV": -7.2, "upper_mark_eV": -2.3}, "O 2p": {"electrons_per_atom": 5.1, "centre_eV": -3.11, "lower_mark_eV": -7.1, "upper_mark_eV": -0.6}}, "shares_within_0.3_eV_of_the_valence_band_top_percent": {"O 2p": 81, "Co 3d": 13, "Fe 3d": 3, "the rest": 2}, "shares_within_0.3_eV_of_the_conduction_band_bottom_percent": {"Fe 3d": 83, "O 2p": 8, "Nb 4d": 5, "P 3p": 1, "Co 3d": 1, "the rest": 2}, "shares_of_the_highest_filled_state_percent": {"O 2p": 54, "Co 3d": 42, "Fe 3d": 3, "the rest": 1}, "shares_of_the_lowest_empty_state_percent": {"Fe 3d": 66, "Nb 4d": 22, "O 2p": 6, "P 3p": 1, "the rest": 5}, "other_spins_edge_below_the_valence_band_top_eV": 0.11, "other_spins_edge_above_the_conduction_band_bottom_eV": 0.19, "top_and_bottom_have_opposite_spins": true}, "ground_state": {"method": "r²SCAN+U", "program": "our DFT code", "energy_above_hull_meV_per_atom": 27, "magnetic_order": "ferrimagnetic", "kind_of_order_is_decided_in_this_method": false}, "notes_on_the_results": {"notes": ["The remaining notes are on the crystal's structure and ground state.", "The magnetic order is undecided, since the lowest states are too close to rank with confidence.", "The electrons with a U may settle in several states, and this is the lowest that a search found in this cell."]}, "run_times": {"this_property": ["Our DFT code, r²SCAN+U single point with density of states (36 atoms, 4×4×4 k-mesh, 8×8×8 k-mesh for the density of states, spin-polarised): 11 min on 16 vCPUs (AMD EPYC)."]}}